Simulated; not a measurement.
{"material": "amorphous SiO₂/largely crystalline HfO₂ with an oxide layer of Cs, at 3.6×10¹⁴ cations/cm²", "family": "thinner and thicker dipole layers between amorphous silica and largely crystalline hafnia", "design": {"dopant": "Cs", "codopant": null, "share": 50, "cations": 4}, "added_cations_1e14_per_cm2": {"Cs": 3.63}, "method": "Learned potentials made this structure. NEP89 quenched the two films, and PET-MAD relaxed them, and then, with every mass set to 25 u, melted the middle of the stack at 5000 K, held it at 3200 K for 4.5 ps, cooled it to 1400 K in 9 ps and then to 100 K, and relaxed it. r²SCAN at 500 eV (PAW, Γ point, dipole correction) then relaxed it for up to 12 steps, towards 0.12 eV/Å. Atoms tagged 0 stayed where the potentials put them, and those tagged 2 moved as one body. The undoped stacks' and crystalline oxides' values were calculated beforehand in the DFT code, with the same PAW files. A threshold shift is the vacuum step of a blank, which is the same stack with a layer of HfO₂, less this stack's. The blank's layer has as many cations as this one. What HSE06 adds to the blank is taken from a blank with eight. No cell was tested for whether bonds still join the silica to the hafnia.", "check_against_measurements": "At this dose the method failed its check. With La, Al and Y, mean shifts from the blank were 0.165 V off, where predicting no shift gives 0.166, though the three came out in the measured order. From the stack with no layer, which wasn't the check's zero, they were 0.05 V off. The measured values were interpolated or scaled from other doses, and the other elements and quantities are unchecked at this one. No measured shift was compared for Cs.", "limits": "There is no silicon channel, gate metal or fixed charge, and the layer was put at the interface by hand. The potentials have no explicit long-range electrostatics. PET-MAD's energies favour large dipoles more than r²SCAN's do, so it probably exaggerates differences between layers. The slab's free faces can set its gap. The melt's height is fixed by an assumed volume for each oxide, which the added thickness mostly repeats.", "note": "This is one small glass. Its step scatters from glass to glass by 0.6 to 1.2 V, depending on the layer, so only the mean of many is a prediction. A state's shares are as the DFT code divides it among the atoms, and another division would give other shares.", "zero_of_the_shifts": "The blank only adds HfO₂ to HfO₂, which should shift nothing, yet its vacuum step lies 0.21 ± 0.05 V from that of the stack with no layer, for an unknown cause. So the zero of these shifts is unsure by about that much, and those from the blank were mostly more negative than the measured ones.", "threshold_shift_of_all_cells_V": {"mean": -1.535, "standard_error": 0.116, "cells": 126, "mean_from_the_stack_with_no_layer": -1.317}, "r2SCAN": {"vacuum_step_hafnia_less_silica_eV": -1.178, "slab_gap_eV": 3.812, "highest_filled_state_shares": {"O": 0.91, "Si": 0.04, "Hf": 0.01, "Cs": 0.04}, "lowest_empty_state_shares": {"O": 0.47, "Si": 0.01, "Hf": 0.43, "Cs": 0.09}, "threshold_shift_V": -0.528, "largest_force_left_eV_per_angstrom": 0.104, "dopants": {"Cs": {"effective_coordination_number": 6.89, "oxygen_bond_angstrom": 3.098, "share_of_its_oxygens_on_Si": 0.6, "share_of_its_oxygens_on_Hf": 0.52}}, "Si_O_Si_bridges": 45, "oxygens_on_one_Si": 6, "O_O_bonds": 0}, "structure_from_the_learned_potentials": {"cell_angstrom": [10.5, 10.5, 28.0], "elements": "O O O O O Si Si O Si Si Si Si O O O O O O Si O O O Si O Si Si O Si Si O O O O O O Si O O O O Si O O O O Si Si Si O O O Si Si Si O O O O O O O Si O O O Si O O Si Si O O Hf Hf O Hf Hf O Hf O O O O O Hf O O O O Hf O O Hf Hf Hf Hf Hf O Hf O O Hf Hf O O O O O O O O Hf O O Hf O Hf O O O O O Hf O O Hf O O O O O Hf O O O O Hf O Hf O O O Hf O Cs O Cs Cs Cs O", "tags": "111000101010110100111100010011000101110011101011010100111101110001110000212121122211121111122121111122212111222222222221211111122122211121121222111111", "positions_angstrom": [[7.613, 0.635, 9.948], [1.296, 7.887, 9.55], [9.108, 2.276, 14.036], [3.056, 2.138, 5.166], [9.836, 2.84, 7.459], [6.588, 8.017, 8.416], [9.283, 0.888, 13.332], [6.633, 6.939, 7.212], [2.826, 8.239, 9.212], [5.746, 5.693, 6.724], [5.513, 3.7, 11.192], [9.728, 3.36, 5.905], [9.324, 9.166, 10.368], [4.076, 1.542, 13.353], [7.892, 8.933, 8.261], [2.581, 0.662, 11.255], [4.562, 0.267, 6.334], [6.863, 2.815, 7.399], [6.54, 6.726, 11.254], [4.0, 4.048, 11.726], [6.547, 2.586, 11.826], [6.369, 7.204, 9.751], [1.737, 2.535, 6.0], [1.404, 1.349, 7.076], [3.181, 6.99, 6.579], [0.872, 6.337, 9.798], [0.522, 5.616, 8.408], [4.098, 9.515, 7.2], [9.404, 7.896, 11.42], [3.781, 9.445, 12.855], [2.936, 9.624, 8.352], [5.341, 8.984, 8.089], [10.031, 4.957, 6.03], [0.032, 0.927, 12.174], [1.696, 6.51, 6.178], [1.166, 1.474, 11.133], [3.617, 8.124, 10.602], [2.73, 5.322, 15.349], [3.284, 7.019, 8.214], [5.412, 4.876, 8.085], [3.938, 0.478, 12.226], [0.58, 1.518, 9.599], [6.335, 5.11, 11.34], [1.871, 3.975, 6.769], [2.031, 5.445, 10.519], [6.883, 3.196, 5.804], [2.307, 6.188, 14.068], [2.381, 4.366, 11.687], [3.531, 8.483, 6.078], [1.749, 5.005, 13.056], [0.426, 2.668, 5.044], [4.005, 8.021, 12.162], [5.512, 3.273, 8.199], [0.095, 1.511, 8.032], [10.074, 6.547, 10.727], [7.956, 7.221, 11.79], [10.019, 8.169, 12.86], [3.404, 6.853, 13.082], [6.562, 4.777, 5.675], [5.359, 0.317, 11.335], [7.859, 0.433, 12.534], [8.621, 10.076, 9.164], [9.449, 0.382, 7.934], [4.343, 6.039, 5.999], [8.344, 2.953, 5.197], [6.845, 0.984, 11.384], [5.354, 2.988, 9.748], [5.554, 7.56, 12.197], [0.892, 5.282, 6.87], [4.426, 1.811, 5.957], [4.299, 2.592, 7.38], [5.72, 2.302, 5.109], [7.47, 1.896, 22.526], [0.253, 3.106, 18.726], [2.217, 0.753, 22.945], [0.464, 8.435, 18.722], [3.969, 1.903, 22.525], [5.73, 9.637, 19.345], [9.19, 0.448, 17.605], [2.214, 6.006, 22.953], [0.467, 3.156, 20.946], [9.217, 8.446, 22.894], [4.596, 9.375, 17.121], [2.228, 3.91, 19.022], [4.16, 2.938, 18.785], [5.722, 0.752, 22.948], [9.111, 1.829, 19.152], [1.452, 7.425, 14.621], [2.246, 9.346, 19.23], [7.495, 2.995, 18.805], [7.412, 4.421, 17.269], [0.465, 5.682, 21.138], [3.965, 7.156, 22.523], [4.043, 8.394, 18.71], [9.218, 9.814, 21.416], [5.689, 5.711, 17.826], [7.468, 8.238, 18.771], [5.759, 4.344, 19.329], [9.033, 5.725, 17.322], [7.193, 6.906, 17.188], [9.215, 6.004, 22.956], [0.466, 1.899, 22.526], [5.718, 9.817, 21.42], [4.231, 4.261, 17.287], [5.717, 6.008, 22.952], [0.328, 4.528, 17.193], [7.457, 1.617, 17.205], [9.238, 7.136, 18.735], [7.47, 0.431, 21.128], [5.716, 3.195, 22.9], [9.218, 3.191, 22.908], [2.216, 9.82, 21.416], [2.214, 8.447, 22.889], [0.466, 8.408, 20.936], [7.468, 7.153, 22.525], [0.466, 0.434, 21.13], [9.217, 4.563, 21.433], [7.476, 3.154, 20.947], [5.713, 8.449, 22.895], [9.551, 10.232, 14.472], [3.968, 8.408, 20.937], [7.476, 9.648, 17.343], [10.265, 8.361, 14.911], [9.359, 6.749, 15.615], [4.096, 1.537, 17.433], [5.764, 0.405, 17.752], [9.165, 4.38, 19.222], [7.472, 8.403, 20.938], [3.966, 5.681, 21.14], [5.847, 1.828, 19.239], [3.97, 0.434, 21.132], [5.717, 4.569, 21.43], [2.219, 3.194, 22.9], [0.366, 1.606, 17.451], [1.423, 6.854, 18.141], [3.909, 6.725, 17.55], [0.465, 7.155, 22.522], [10.423, 9.244, 16.908], [2.36, 5.331, 17.302], [9.216, 0.748, 22.946], [9.244, 9.67, 19.259], [7.469, 5.68, 21.139], [2.214, 4.567, 21.429], [3.969, 3.156, 20.943], [9.253, 4.788, 13.152], [1.502, 3.032, 11.496], [1.833, 1.974, 15.034], [6.457, 8.751, 14.712], [6.09, 2.932, 14.83], [5.738, 7.132, 19.234]]}, "structure_after_r2SCAN": {"cell_angstrom": [10.5, 10.5, 28.0], "elements": "O O O O O Si Si O Si Si Si Si O O O O O O Si O O O Si O Si Si O Si Si O O O O O O Si O O O O Si O O O O Si Si Si O O O Si Si Si O O O O O O O Si O O O Si O O Si Si O O Hf Hf O Hf Hf O Hf O O O O O Hf O O O O Hf O O Hf Hf Hf Hf Hf O Hf O O Hf Hf O O O O O O O O Hf O O Hf O Hf O O O O O Hf O O Hf O O O O O Hf O O O O Hf O Hf O O O Hf O Cs O Cs Cs Cs O", "tags": "111000101010110100111100010011000101110011101011010100111101110001110000212121122211121111122121111122212111222222222221211111122122211121121222111111", "positions_angstrom": [[7.635, 0.661, 9.916], [1.321, 7.894, 9.567], [9.145, 2.345, 13.976], [3.056, 2.138, 5.166], [9.836, 2.84, 7.459], [6.588, 8.017, 8.416], [9.33, 0.956, 13.281], [6.633, 6.939, 7.212], [2.842, 8.245, 9.205], [5.746, 5.693, 6.724], [5.542, 3.738, 11.185], [9.728, 3.36, 5.905], [9.35, 9.184, 10.337], [4.18, 1.59, 13.302], [7.892, 8.933, 8.261], [2.631, 0.704, 11.234], [4.562, 0.267, 6.334], [6.863, 2.815, 7.399], [6.607, 6.765, 11.262], [4.032, 4.091, 11.719], [6.6, 2.623, 11.779], [6.422, 7.193, 9.749], [1.737, 2.535, 6.0], [1.404, 1.349, 7.076], [3.181, 6.99, 6.579], [0.892, 6.342, 9.788], [0.522, 5.616, 8.408], [4.098, 9.515, 7.2], [9.47, 7.926, 11.392], [3.819, 9.487, 12.826], [2.936, 9.624, 8.352], [5.341, 8.984, 8.089], [10.031, 4.957, 6.03], [0.081, 0.972, 12.143], [1.696, 6.51, 6.178], [1.213, 1.509, 11.107], [3.694, 8.184, 10.553], [2.956, 5.411, 15.229], [3.284, 7.019, 8.214], [5.412, 4.876, 8.085], [3.994, 0.515, 12.192], [0.603, 1.545, 9.585], [6.366, 5.152, 11.37], [1.871, 3.975, 6.769], [2.068, 5.461, 10.482], [6.883, 3.196, 5.804], [2.424, 6.25, 13.978], [2.417, 4.404, 11.663], [3.531, 8.483, 6.078], [1.782, 5.054, 13.028], [0.426, 2.668, 5.044], [4.082, 8.086, 12.106], [5.512, 3.273, 8.199], [0.095, 1.511, 8.032], [10.09, 6.552, 10.703], [8.023, 7.264, 11.806], [10.167, 8.242, 12.779], [3.477, 6.851, 12.915], [6.562, 4.777, 5.675], [5.406, 0.339, 11.296], [7.909, 0.48, 12.494], [8.624, 10.08, 9.15], [9.449, 0.382, 7.934], [4.343, 6.039, 5.999], [8.344, 2.953, 5.197], [6.884, 1.022, 11.352], [5.352, 3.014, 9.75], [5.639, 7.657, 12.172], [0.892, 5.282, 6.87], [4.426, 1.811, 5.957], [4.299, 2.592, 7.38], [5.72, 2.302, 5.109], [7.716, 2.087, 22.361], [0.49, 3.277, 18.566], [2.463, 0.943, 22.781], [0.71, 8.623, 18.576], [4.215, 2.094, 22.361], [5.963, 9.829, 19.176], [9.423, 0.634, 17.426], [2.46, 6.197, 22.789], [0.712, 3.347, 20.782], [9.463, 8.636, 22.73], [4.829, 9.559, 16.955], [2.467, 4.096, 18.868], [4.4, 3.121, 18.625], [5.967, 0.943, 22.784], [9.342, 2.014, 18.972], [1.647, 7.524, 14.556], [2.49, 9.549, 19.072], [7.724, 3.172, 18.641], [7.646, 4.606, 17.124], [0.71, 5.872, 20.974], [4.21, 7.347, 22.359], [4.277, 8.593, 18.546], [9.463, 10.004, 21.252], [5.92, 5.91, 17.695], [7.709, 8.43, 18.615], [6.0, 4.525, 19.173], [9.264, 5.89, 17.225], [7.436, 7.09, 17.058], [9.46, 6.195, 22.792], [0.712, 2.09, 22.362], [5.964, 10.008, 21.256], [4.476, 4.452, 17.147], [5.962, 6.199, 22.788], [0.564, 4.699, 17.048], [7.683, 1.807, 17.036], [9.476, 7.33, 18.597], [7.715, 0.622, 20.964], [5.962, 3.385, 22.736], [9.464, 3.382, 22.744], [2.462, 10.01, 21.252], [2.459, 8.638, 22.724], [0.712, 8.598, 20.772], [7.713, 7.344, 22.361], [0.712, 0.625, 20.966], [9.462, 4.754, 21.269], [7.722, 3.344, 20.783], [5.959, 8.639, 22.73], [9.607, 10.306, 14.415], [4.213, 8.599, 20.772], [7.72, 9.828, 17.178], [10.46, 8.485, 14.826], [9.561, 6.89, 15.491], [4.342, 1.735, 17.264], [5.999, 0.597, 17.584], [9.401, 4.563, 19.062], [7.717, 8.594, 20.774], [4.212, 5.871, 20.976], [6.084, 2.006, 19.079], [4.216, 0.625, 20.968], [5.963, 4.759, 21.266], [2.464, 3.384, 22.736], [0.617, 1.774, 17.301], [1.644, 7.037, 17.991], [4.128, 6.904, 17.422], [0.711, 7.346, 22.358], [10.682, 9.41, 16.756], [2.593, 5.507, 17.181], [9.461, 0.938, 22.782], [9.488, 9.865, 19.091], [7.714, 5.871, 20.975], [2.46, 4.757, 21.265], [4.214, 3.347, 20.779], [9.32, 4.854, 13.158], [1.55, 3.065, 11.473], [1.92, 2.24, 14.856], [6.645, 8.905, 14.602], [6.131, 3.12, 14.74], [5.975, 7.327, 19.085]]}, "run_times": ["melt and quench of 2 cells with the learned potential PET-MAD, 64 runs (150 atoms): 2,106 to 4,467 s each on 4 vCPUs (AMD EPYC, Intel Xeon).", "r²SCAN relaxation, 127 runs (150 atoms): 109 to 1,030 s each on 16 vCPUs (AMD EPYC, Intel Xeon).", "HSE06 single point, 4 runs (150 atoms): 405 to 669 s each on 16 vCPUs (AMD EPYC, Intel Xeon)."]}